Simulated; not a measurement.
{"formula": "KAlTe2", "space_group": "I4/mcm", "property": "Seebeck coefficient against doping and temperature", "of": {"carriers": "holes"}, "method": {"name": "Boltzmann equation at a constant relaxation time, on r²SCAN's bands with spin–orbit coupling and without rVV10", "program": "The DFT code and BoltzTraP2 26.3.1", "known_error": "In our only tests with gaps over 1 eV in r²SCAN, on three oxides and TiCoSb, whose gaps reach 2.2 eV, it fell short of all 14 measured coefficients, typically by a third."}, "notes": ["BoltzTraP2 interpolated the bands from 139 k-points that symmetry leaves distinct, and misses further points near the edges by about 1 meV.", "Each mass is that of one parabolic band with as many holes and the same conductivity or Seebeck coefficient.", "The values without an axis are for grains of all orientations side by side.", "While one sign of carrier conducts, the coefficient depends on how the relaxation time changes with energy, and not on its length. The second set of values has scattering in proportion to the density of states, which in doped crystals missed measurements by more, nearly always falling short, and sometimes had the wrong sign.", "The highest power factor is sought among the dopings of 10¹⁷ to 10²¹ per cm³ that give the coefficient the carriers' own sign, and leave the Fermi level within 0.5 eV of the gap.", "Doping only moves the Fermi level in the static crystal's bands, which is crude at 10²¹ per cm³. Phonon drag and polarons are left out, and whether the crystal can be so doped or so heated isn't calculated.", "The remaining notes are on the crystal's structure and ground state.", "The gap in r²SCAN+rVV10 is typically 20 to 30% too narrow, by our tests.", "With spin–orbit coupling a gap in r²SCAN+rVV10 is usually too narrow, so it needn't be nearer the real one than the gap without."], "structure": {"cell": {"a": 8.559, "c": 6.927}, "sites": [["K", "4a", 0, 0, 0.25], ["Al", "4b", 0, 0.5, 0.25], ["Te", "8h", 0.1654, 0.6654, 0]], "relaxed_in": "r²SCAN+rVV10", "starting_structure": "a calculated one from the Materials Project"}, "values": {"net_doping_per_cm3": [1e+18, 1e+19, 1e+20, 1e+21], "seebeck_coefficient_microvolt_per_K": {"300 K": [574, 379, 198, 57], "600 K": [670, 472, 277, 100], "900 K": [713, 515, 318, 128]}, "seebeck_coefficient_with_scattering_by_density_of_states_microvolt_per_K": {"300 K": [460, 271, 132, 38], "600 K": [599, 402, 218, 65], "900 K": [658, 460, 266, 88]}, "seebeck_coefficient_by_axis_microvolt_per_K": {"a": {"300 K": [568, 373, 193, 54], "600 K": [664, 466, 272, 97], "900 K": [708, 510, 313, 124]}, "c": {"300 K": [590, 394, 209, 62], "600 K": [683, 484, 289, 107], "900 K": [724, 526, 328, 136]}}, "conductivity_over_relaxation_time_1e18_per_ohm_m_s": {"300 K": [0.028, 0.28, 2.7, 26], "600 K": [0.026, 0.26, 2.6, 24], "900 K": [0.024, 0.24, 2.4, 22]}, "conductivity_over_relaxation_time_by_axis_1e18_per_ohm_m_s": {"a": {"300 K": [0.03, 0.3, 2.9, 26], "600 K": [0.028, 0.28, 2.7, 24], "900 K": [0.025, 0.25, 2.5, 22]}, "c": {"300 K": [0.022, 0.23, 2.3, 26], "600 K": [0.024, 0.24, 2.4, 25], "900 K": [0.023, 0.23, 2.3, 22]}}, "fermi_level_below_the_valence_band_top_eV": {"300 K": [-0.09, -0.03, 0.04, 0.19], "600 K": [-0.26, -0.14, -0.01, 0.18], "900 K": [-0.45, -0.27, -0.08, 0.15]}, "conductivity_mass_in_electron_masses": {"300 K": [1.0, 1.0, 1.0, 1.1], "600 K": [1.1, 1.1, 1.1, 1.2], "900 K": [1.2, 1.2, 1.2, 1.3]}, "seebeck_mass_in_electron_masses": {"300 K": [1.9, 1.9, 2.0, 1.9], "600 K": [2.0, 2.0, 2.0, 1.8], "900 K": [1.8, 1.8, 1.8, 1.6]}, "highest_power_factor_over_relaxation_time_1e10_W_per_m_K2_s": {"300 K": 12, "600 K": 28, "900 K": 39}, "doping_at_that_power_factor_per_cm3": {"300 K": 2e+20, "600 K": 5e+20, "900 K": 6e+20}, "seebeck_coefficient_at_that_power_factor_microvolt_per_K": {"300 K": 138, "600 K": 155, "900 K": 174}, "gap_of_these_bands_eV": 1.96}, "ground_state": {"method": "r²SCAN+rVV10", "program": "dft", "energy_above_hull_meV_per_atom": 0, "magnetic_order": "none"}, "notes_on_the_results": {"notes": ["The bands have a gap of 1.96 eV, against a gap of 2.12 eV without spin–orbit coupling.", "Within 0.3 eV of their top, the valence bands have maxima at Γ (one valley), at Γ (one valley, 0.13 eV lower) and at the zone-boundary point k = (1, 0, 0) (one valley, 0.23 eV lower). Here k is in the reciprocal axes of the conventional cell. Valleys with a barrier of under 15 meV between them count as one."]}, "run_times": {"this_property": ["r²SCAN single point, 2 runs (8 atoms): 5 s (32 k-points) and 9 s (192 k-points) on 4 vCPUs (AMD EPYC).", "r²SCAN single point with band energies, 2 runs (8 atoms, 32 k-points): 7 s (bands at 12 k-points) and 9 s (bands at 36 k-points) on 4 vCPUs (AMD EPYC).", "r²SCAN+SOC single point with band energies, 3 runs (8 atoms, 32 k-points): from 8 s (bands at 27 k-points) to 13 s (bands at 95 k-points) on 16 vCPUs (AMD EPYC), summing to 33 s.", "BoltzTraP2, band interpolation and Boltzmann transport (8 atoms, 7 bands, 139 irreducible k-points): 3 s on 4 vCPUs (AMD EPYC).", "BoltzTraP2, band interpolation and search for valleys (8 atoms, 7 bands, 139 irreducible k-points): 2 s on 4 vCPUs (AMD EPYC).", "Together these used 11 vCPU-minutes."]}}